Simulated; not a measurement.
{"formula": "Ca2FeIrO6", "space_group": "P2_1/c", "property": "Mössbauer parameters", "of": {"nucleus": "193Ir"}, "method": {"name": "r²SCAN", "program": "dft", "known_error": "These runs use the DFT code's usual PAW data, as the ground state did."}, "notes": ["The hyperfine field rests on the calculated magnetic order, leaves out its orbital and dipolar parts, which can be as large, and isn't given as a value. It has hardly been tested at this nucleus, and may be several times off.", "Spin–orbit coupling is left out, which can move the gradients at and beside Ir. In our tests it moved some heavy elements' by next to nothing, and Bi's in Bi₂Se₃ by over half.", "The gradients are those of the magnetic state, whose order, uneven filling of the orbitals or slight distortion can give a site a gradient or an asymmetry that the structure's symmetry forbids.", "The gradient at Ir depends on how its open d shell is filled, which spin–orbit coupling, left out here, can change. In our tests on four salts of Fe with nearly degenerate d orbitals, the splittings were mostly 1.6 to 3 times too large.", "A range runs over a site's atoms, which the magnetic state makes differ.", "The remaining notes are on the crystal's structure and ground state.", "The magnetic orders were compared without spin–orbit coupling, which is strong on Ir, and can change which is lowest.", "r²SCAN+U can choose the wrong magnetic order, or give one to a crystal that really has none."], "caution": "The crystal's structure or ground state is in some doubt; see the notes after the results.", "values": {"sites": {"Ir": {"isomer_shift_mm_per_s": {"from": -0.15, "to": -0.12}, "quadrupole_splitting_mm_per_s": {"from": 2.54, "to": 2.66}, "Vzz_1e21_V_per_m2": {"from": 16.0, "to": 16.8}, "asymmetry": {"from": 0.37, "to": 0.44}, "Vzz_axis": "towards a neighbouring O", "contact_hyperfine_field_T": null}}}, "structure": {"cell": {"a": 5.367, "b": 5.506, "c": 9.41, "beta": 125.14}, "sites": [["Ca", "4e", 0.2594, 0.0543, 0.7477], ["Fe", "2a", 0, 0, 0], ["Ir", "2d", 0.5, 0, 0.5], ["O", "4e", 0.1614, 0.0254, 0.2498], ["O", "4e", 0.2492, 0.7035, 0.0475], ["O", "4e", 0.3536, 0.2107, 0.045]], "relaxed_in": "r²SCAN+U (U = 2.5 eV on Fe)", "starting_structure": "a calculated one from the Materials Project"}, "ground_state": {"method": "r²SCAN+U", "program": "dft", "energy_above_hull_meV_per_atom": 3, "magnetic_order": "antiferromagnetic"}, "notes_on_the_results": {"notes": ["The parameters are for atoms at rest. Velocities are for the γ ray of 73 keV. They are calculated without the U, on the structure and in the magnetic order that r²SCAN+U gave. The splitting has the sign of eQVzz, for the ground level's tabulated quadrupole moment Q of +751 mb (Stone, IAEA, INDC(NDS)-0833, 2021).", "At Ir the calculation gives a contact hyperfine field of size 56.7 to 58.4 T.", "By Löwdin's projections in the DFT code, Ir's d orbitals hold 6.77 electrons, and dxy + dx²−y² − (dxz + dyz)/2 − dz² is +0.36, with z along the axis of Vzz. These counts move charge from anions to cations, so they compare only between sites with like neighbours, and to about 0.03 electron. A positive imbalance makes Vzz more positive, but uneven p orbitals, which aren't counted, often outweigh it.", "The isomer shift is against Ir metal, from the density at the nucleus by a straight line that is fitted to the measured shifts of 7 sites. So few sites make the known error itself unsure, and five of them are complex ions, which we calculated in salts of our own choice.", "The remaining notes are on the crystal's structure and ground state.", "In its magnetic order, a distortion shifts atoms by up to 0.03 Å, which is averaged out in the structure that is given.", "The electrons with a U may settle in several states, and this is the lowest that a search found in this cell.", "The crystal has moments on Ir, which has no U, and in our tests on such compounds so narrow a gap in r²SCAN+U was typically a seventh of HSE06's.", "We don't give the band gap with spin–orbit coupling, which is in doubt."]}, "run_times": {"this_property": ["r²SCAN single point with electric field gradients (40 atoms, 84 k-points, spin-polarised): 82 s on 16 vCPUs (Intel Xeon).", "r²SCAN single point, 3 runs (40 atoms, spin-polarised): from 1.8 min (24 k-points) to 4.5 min (84 k-points) on 16 vCPUs (AMD EPYC), summing to 11 min.", "Together these used 3.2 vCPU-hours."]}}